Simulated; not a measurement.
{"formula": "Na3PaO4", "space_group": "Cmmm", "property": "spin–orbit splittings at the band edges", "method": {"name": "r²SCAN with spin–orbit coupling", "program": "dft", "known_error": "In our tests on 11 semiconductors with no atom heavier than tellurium, r²SCAN's split-off energies were typically 5% under the measured ones (in Carrier and Wei, arXiv:cond-mat/0403409), while its gaps are usually too narrow, and its spin splittings have had only one test against measurement (Sakano et al., arXiv:1205.3005)."}, "notes": ["The bands, and so the gap, were made self-consistent with spin–orbit coupling, with no atom moved.", "The crystal has an inversion, which with time reversal keeps every level twofold, so no band's spins are split.", "Coordinates of k are in the reciprocal axes of the conventional cell.", "The remaining notes are on the crystal's structure and ground state.", "Few compounds of Pa have been made, so a missing competing phase is likelier than usual.", "Where empty 5f levels set the gap, that in r²SCAN can be far narrower than a hybrid functional's, and we haven't tested it against measurement.", "With spin–orbit coupling a gap in r²SCAN is usually too narrow, so it needn't be nearer the real one than the gap without."], "caution": "The crystal's structure or ground state is in some doubt; see the notes after the results.", "structure": {"cell": {"a": 6.787, "b": 9.257, "c": 3.532}, "sites": [["Na", "2a", 0, 0, 0], ["Na", "4f", 0.25, 0.25, 0.5], ["Pa", "2b", 0.5, 0, 0], ["O", "4h", 0.2861, 0, 0.5], ["O", "4i", 0, 0.2786, 0]], "relaxed_in": "r²SCAN", "starting_structure": "a calculated one from the Alexandria database"}, "values": {"r²SCAN_gap_without_the_coupling_eV": 3.35, "r²SCAN_gap_with_the_coupling_eV": 3.22, "valence_top_at": "zone-boundary point k = (0, 1, 0)", "conduction_bottom_at": "zone-boundary point k = (0, 1, 0)", "valence_spin_splitting_meV": 0, "valence_spin_splitting_coefficient_α_eV_Å": 0, "conduction_spin_splitting_meV": 0, "conduction_spin_splitting_coefficient_α_eV_Å": 0}, "ground_state": {"method": "r²SCAN", "program": "dft", "energy_above_hull_meV_per_atom": 21, "magnetic_order": "none"}, "notes_on_the_results": {"notes": ["Without the coupling, neither edge is a threefold level that lies clear of the other bands, so no split-off energy is given.", "The remaining notes are on the crystal's structure and ground state.", "The crystal lies 21 meV per atom above another structure of this formula, one built by analogy with a form of Na₃NpO₄, in space group Fmmm."]}, "run_times": {"this_property": ["r²SCAN+SOC single point with band energies (8 atoms, 80 k-points, with a search for the band edges over many further k-points): 13 s on 16 vCPUs (Intel Xeon)."]}}